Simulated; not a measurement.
{"formula": "SrScGa", "space_group": "P4/nmm", "property": "magnetic ground state among collinear orders", "method": {"name": "r²SCAN", "program": "dft", "known_error": "On metals with no moment on V to Ni or in an f shell in our tests, it told rightly whether a magnet has a net moment or is an antiferromagnet in 4 of 7, gave moments to 7 of 18 that have no magnetic order, and made weak magnets' moments several times too large. Its competing phases and elements may have used any of our builds. Put on one zero, their energies agreed within 0.13 meV per atom in nine of ten, but about one magnetic run in fifty ended in another state."}, "notes": ["The moments are spins alone, and a site's is that within a sphere whose radius is about 0.4 of its atom's shortest bond.", "r²SCAN can give a metal moments that are too large, or that the real one lacks, and can choose the wrong order."], "caution": "Some of these results are doubtful; see the notes after them.", "structure": {"origin_choice": 2, "cell": {"a": 3.695, "c": 12.321}, "sites": [["Sr", "2c", 0.25, 0.25, 0.1464], ["Sc", "2c", 0.25, 0.25, 0.423], ["Ga", "2c", 0.25, 0.25, 0.6748]], "relaxed_in": "r²SCAN", "starting_structure": "a calculated one from the Alexandria database"}, "values": {"magnetic_order": "antiferromagnetic", "kind_of_order_is_decided_in_this_method": true, "net_moment_μB_per_formula_unit": 0.0, "site_moments_μB": {"Sr": [0.04, -0.04], "Sc": [0.32, -0.32], "Ga": [0.05, -0.05]}, "list_of_orders": [{"order": "the ground state's order (spins opposed in all of the Sc–Sc pairs at 10.75 Å)", "energy_meV_per_magnetic_atom": -22}, {"order": "parallel spins", "energy_meV_per_magnetic_atom": 0}, {"order": "no moments", "energy_meV_per_magnetic_atom": 52}]}, "ground_state": {"method": "r²SCAN", "program": "dft", "energy_above_hull_meV_per_atom": 84}, "notes_on_the_results": {"notes": ["By their coarse meshes of k-points, the list's energies can be several meV off.", "Another structure of this formula, one built by analogy with a form of SrScPt, in space group P4/nmm too but with its atoms arranged differently, lies 76 meV per atom below the crystal.", "Spins are parallel out to 10.45 Å, and opposed in all of the Sc–Sc pairs at 10.75 Å and in none at 10.94 Å. The spins form (001) layers 1.9 to 10.4 Å apart, two up and two down.", "This is the lowest state found from seven collinear starts. The list's distances and energies, per Sc, are from rougher runs with fewer k-points, on the structure relaxed from parallel spins. With the two compared states relaxed and with the full k-points, this state lies 18.9 meV per Sc below parallel spins."]}}